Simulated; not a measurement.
{"series": "Ions by the loss of X from SnBrX2, in the gas", "what_changes": "the ligand X", "about": "These values are gathered from the members' own records, and the series may have further members that aren't given here. A pair of members is compared in the methods that have both. The methods disagree on it if two put it in opposite orders, each by more than any stated margin, and it's otherwise too close to tell if one is within that margin. Signs are counted likewise. A percentage is null where the mean size is within the margin. Agreement between methods doesn't show that they're right.", "quantities": [{"quantity": "the threshold at 0 K of dissociative attachment, with the electron on what is lost, in eV", "methods_and_checks": ["A threshold is the least energy that an electron has to bring for the parts at rest, with no barrier or resonance calculated, and a negative one means that the step gives out energy. Single points in PySCF, in a triple-zeta basis with diffuse functions (quadruple zeta for CCSD(T)), on ωB97X-D3(BJ) structures, with a shared spin–orbit shift and, unless the value is vertical, zero-point energy. A member may never have been made. Each ion has the lowest form that any start reached. Other isomers weren't searched for, and may lie lower. Thresholds of attachment aren't checked against measurements."], "members": [{"member": "e⁻ + SnH2Br → SnHBr + H⁻ (X = H)", "ωB97M-V": 0.85, "PBE0-D3(BJ)": 1.0, "r²SCAN-D4": 1.01, "B2GP-PLYP-D3(BJ)": 0.96, "CCSD(T)": 0.84}, {"member": "e⁻ + SnMe2Br → SnMeBr + CH3⁻ (X = Me)", "ωB97M-V": 1.33, "PBE0-D3(BJ)": 1.47, "r²SCAN-D4": 1.45, "B2GP-PLYP-D3(BJ)": 1.33, "CCSD(T)": 1.28}, {"member": "e⁻ + SnF2Br → SnFBr + F⁻ (X = F)", "ωB97M-V": -0.51, "PBE0-D3(BJ)": -0.43, "r²SCAN-D4": -0.28, "B2GP-PLYP-D3(BJ)": -0.63, "CCSD(T)": -0.53}, {"member": "e⁻ + SnCl2Br → SnClBr + Cl⁻ (X = Cl)", "ωB97M-V": -1.68, "PBE0-D3(BJ)": -1.56, "r²SCAN-D4": -1.51, "B2GP-PLYP-D3(BJ)": -1.72, "CCSD(T)": -1.7}, {"member": "e⁻ + SnBrI2 → SnBrI + I⁻ (X = I)", "ωB97M-V": -2.04, "PBE0-D3(BJ)": -1.89, "r²SCAN-D4": -1.89, "B2GP-PLYP-D3(BJ)": -1.96, "CCSD(T)": -2.07}], "agreement": {"margin": 0.05, "all methods": {"on_each_member's_sign": {"agree": 5, "disagree": 0}, "on_each_pair's_order": {"agree": 10, "disagree": 0}}, "PBE0-D3(BJ) against ωB97M-V": {"on_each_member's_sign": {"agree": 5, "disagree": 0}, "on_each_pair's_order": {"agree": 10, "disagree": 0}, "mean_difference": 0.128, "mean_absolute_difference_as_percent_of_the_mean_size": 10.0, "mean_absolute_difference_in_changes_between_members_as_percent_of_their_mean_size": 1.8}, "r²SCAN-D4 against ωB97M-V": {"on_each_member's_sign": {"agree": 5, "disagree": 0}, "on_each_pair's_order": {"agree": 10, "disagree": 0}, "mean_difference": 0.166, "mean_absolute_difference_as_percent_of_the_mean_size": 12.9, "mean_absolute_difference_in_changes_between_members_as_percent_of_their_mean_size": 2.6}, "B2GP-PLYP-D3(BJ) against ωB97M-V": {"on_each_member's_sign": {"agree": 5, "disagree": 0}, "on_each_pair's_order": {"agree": 10, "disagree": 0}, "mean_difference": 0.006, "mean_absolute_difference_as_percent_of_the_mean_size": 5.5, "mean_absolute_difference_in_changes_between_members_as_percent_of_their_mean_size": 6.3}, "CCSD(T) against ωB97M-V": {"on_each_member's_sign": {"agree": 5, "disagree": 0}, "on_each_pair's_order": {"agree": 10, "disagree": 0}, "mean_difference": -0.026, "mean_absolute_difference_as_percent_of_the_mean_size": 2.0, "mean_absolute_difference_in_changes_between_members_as_percent_of_their_mean_size": 1.0}}}, {"quantity": "the threshold at 0 K of dissociative ionisation, in eV", "methods_and_checks": ["A threshold is the least energy that an electron has to bring for the parts at rest, with no barrier or resonance calculated, and a negative one means that the step gives out energy. Single points in PySCF, in a triple-zeta basis with diffuse functions (quadruple zeta for CCSD(T)), on ωB97X-D3(BJ) structures, with a shared spin–orbit shift and, unless the value is vertical, zero-point energy. A member may never have been made. Each ion has the lowest form that any start reached. Other isomers weren't searched for, and may lie lower. The check that follows covers only the members that are marked as within it. On 16 measured thresholds of dissociative ionisation (of halomethanes, three hydrides and three carbonyls), ωB97M-V is off by a mean of 0.25 eV (2.1%), which passes the limit of 3% that was set beforehand, as do its trends."], "members": [{"member": "e⁻ + SnH2Br → SnHBr⁺ + H + 2 e⁻ (X = H)", "ωB97M-V": 10.54, "PBE0-D3(BJ)": 10.42, "r²SCAN-D4": 10.49, "B2GP-PLYP-D3(BJ)": 10.39, "CCSD(T)": 10.56}, {"member": "e⁻ + SnMe2Br → SnMeBr⁺ + CH3 + 2 e⁻ (X = Me)", "ωB97M-V": 9.83, "PBE0-D3(BJ)": 9.72, "r²SCAN-D4": 9.59, "B2GP-PLYP-D3(BJ)": 9.69, "CCSD(T)": 9.83}, {"member": "e⁻ + SnF2Br → SnFBr⁺ + F + 2 e⁻ (X = F)", "ωB97M-V": 12.92, "PBE0-D3(BJ)": 12.8, "r²SCAN-D4": 12.99, "B2GP-PLYP-D3(BJ)": 12.85, "CCSD(T)": 12.98}, {"member": "e⁻ + SnCl2Br → SnClBr⁺ + Cl + 2 e⁻ (X = Cl)", "ωB97M-V": 11.6, "PBE0-D3(BJ)": 11.56, "r²SCAN-D4": 11.64, "B2GP-PLYP-D3(BJ)": 11.51, "CCSD(T)": 11.57}, {"member": "e⁻ + SnBrI2 → SnBrI⁺ + I + 2 e⁻ (X = I)", "ωB97M-V": 9.92, "PBE0-D3(BJ)": 10.02, "r²SCAN-D4": 10.07, "B2GP-PLYP-D3(BJ)": 9.94, "CCSD(T)": 9.95}], "agreement": {"margin": 0.05, "all methods": {"on_each_member's_sign": {"agree": 5, "disagree": 0}, "on_each_pair's_order": {"agree": 10, "disagree": 0}}, "PBE0-D3(BJ) against ωB97M-V": {"on_each_member's_sign": {"agree": 5, "disagree": 0}, "on_each_pair's_order": {"agree": 10, "disagree": 0}, "mean_difference": -0.058, "mean_absolute_difference_as_percent_of_the_mean_size": 0.9, "mean_absolute_difference_in_changes_between_members_as_percent_of_their_mean_size": 6.6}, "r²SCAN-D4 against ωB97M-V": {"on_each_member's_sign": {"agree": 5, "disagree": 0}, "on_each_pair's_order": {"agree": 10, "disagree": 0}, "mean_difference": -0.006, "mean_absolute_difference_as_percent_of_the_mean_size": 1.0, "mean_absolute_difference_in_changes_between_members_as_percent_of_their_mean_size": 11.5}, "B2GP-PLYP-D3(BJ) against ωB97M-V": {"on_each_member's_sign": {"agree": 5, "disagree": 0}, "on_each_pair's_order": {"agree": 10, "disagree": 0}, "mean_difference": -0.086, "mean_absolute_difference_as_percent_of_the_mean_size": 0.9, "mean_absolute_difference_in_changes_between_members_as_percent_of_their_mean_size": 5.2}, "CCSD(T) against ωB97M-V": {"on_each_member's_sign": {"agree": 5, "disagree": 0}, "on_each_pair's_order": {"agree": 10, "disagree": 0}, "mean_difference": 0.016, "mean_absolute_difference_as_percent_of_the_mean_size": 0.3, "mean_absolute_difference_in_changes_between_members_as_percent_of_their_mean_size": 2.7}}}, {"quantity": "the threshold at 0 K of dissociative attachment, with the electron on what remains, in eV", "methods_and_checks": ["A threshold is the least energy that an electron has to bring for the parts at rest, with no barrier or resonance calculated, and a negative one means that the step gives out energy. Single points in PySCF, in a triple-zeta basis with diffuse functions (quadruple zeta for CCSD(T)), on ωB97X-D3(BJ) structures, with a shared spin–orbit shift and, unless the value is vertical, zero-point energy. A member may never have been made. Each ion has the lowest form that any start reached. Other isomers weren't searched for, and may lie lower. Thresholds of attachment aren't checked against measurements."], "members": [{"member": "e⁻ + SnH2Br → SnHBr⁻ + H (X = H)", "ωB97M-V": 0.13, "PBE0-D3(BJ)": 0.07, "r²SCAN-D4": 0.1, "B2GP-PLYP-D3(BJ)": 0.03, "CCSD(T)": 0.07}, {"member": "e⁻ + SnMe2Br → SnMeBr⁻ + CH3 (X = Me)", "ωB97M-V": 0.13, "PBE0-D3(BJ)": 0.11, "r²SCAN-D4": -0.03, "B2GP-PLYP-D3(BJ)": 0.06, "CCSD(T)": 0.06}, {"member": "e⁻ + SnF2Br → SnFBr⁻ + F (X = F)", "ωB97M-V": 1.4, "PBE0-D3(BJ)": 1.34, "r²SCAN-D4": 1.52, "B2GP-PLYP-D3(BJ)": 1.34, "CCSD(T)": 1.39}, {"member": "e⁻ + SnCl2Br → SnClBr⁻ + Cl (X = Cl)", "ωB97M-V": 0.24, "PBE0-D3(BJ)": 0.29, "r²SCAN-D4": 0.35, "B2GP-PLYP-D3(BJ)": 0.17, "CCSD(T)": 0.17}, {"member": "e⁻ + SnBrI2 → SnBrI⁻ + I (X = I)", "ωB97M-V": -0.96, "PBE0-D3(BJ)": -0.75, "r²SCAN-D4": -0.75, "B2GP-PLYP-D3(BJ)": -0.81, "CCSD(T)": -0.95}], "agreement": {"margin": 0.05, "all methods": {"on_each_member's_sign": {"agree": 3, "disagree": 0, "too_close_to_tell": 2}, "on_each_pair's_order": {"agree": 9, "disagree": 0, "too_close_to_tell": 1}}, "PBE0-D3(BJ) against ωB97M-V": {"on_each_member's_sign": {"agree": 5, "disagree": 0}, "on_each_pair's_order": {"agree": 9, "disagree": 0, "too_close_to_tell": 1}, "mean_difference": 0.024, "mean_absolute_difference_as_percent_of_the_mean_size": 14.0, "mean_absolute_difference_in_changes_between_members_as_percent_of_their_mean_size": 13.5}, "r²SCAN-D4 against ωB97M-V": {"on_each_member's_sign": {"agree": 4, "disagree": 0, "too_close_to_tell": 1}, "on_each_pair's_order": {"agree": 9, "disagree": 0, "too_close_to_tell": 1}, "mean_difference": 0.05, "mean_absolute_difference_as_percent_of_the_mean_size": 22.0, "mean_absolute_difference_in_changes_between_members_as_percent_of_their_mean_size": 18.4}, "B2GP-PLYP-D3(BJ) against ωB97M-V": {"on_each_member's_sign": {"agree": 4, "disagree": 0, "too_close_to_tell": 1}, "on_each_pair's_order": {"agree": 9, "disagree": 0, "too_close_to_tell": 1}, "mean_difference": -0.03, "mean_absolute_difference_as_percent_of_the_mean_size": 15.7, "mean_absolute_difference_in_changes_between_members_as_percent_of_their_mean_size": 10.6}, "CCSD(T) against ωB97M-V": {"on_each_member's_sign": {"agree": 5, "disagree": 0}, "on_each_pair's_order": {"agree": 9, "disagree": 0, "too_close_to_tell": 1}, "mean_difference": -0.04, "mean_absolute_difference_as_percent_of_the_mean_size": 7.7, "mean_absolute_difference_in_changes_between_members_as_percent_of_their_mean_size": 4.6}}}]}